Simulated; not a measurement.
{"formula": "LuCo3B2", "space_group": "P6/mmm", "property": "relaxed structure and ground state", "method": {"name": "PBE0", "program": "dft", "in_general": "The crystal is relaxed with density functional theory in a plane-wave PAW code, using PBE0, a hybrid functional with a quarter of exact exchange, with spin. DFT starts from a learned potential's guess (PET-MAD or PET-OMat) where that lies near the starting structure, and from the starting structure too where the guess goes far. A few collinear magnetic orders are tried wherever a moment survives, and the relaxation keeps the starting symmetry unless such an order lowers it. All this is at 0 K, for perfectly ordered crystals, without zero-point energy, spin–orbit coupling, a Hubbard U or long-range dispersion forces. Here r²SCAN relaxes each crystal first and searches its magnetic orders. PBE0 then relaxes it again on a coarser k-mesh, and its energy is corrected to the usual mesh by the change that r²SCAN shows between the two. In HSE06, where we tested it, that leaves an error of about 2 meV per atom in an insulator, and up to 20 in a metal. Where both functionals give a crystal no moments and a gap of over 0.15 eV, and r²SCAN shows that the coarser mesh displaces its structure, that is corrected in the same way.", "caveats": ["The hcp Co that was compared keeps the crystal's symmetry. In our tests in HSE06, a state of its d orbitals with lower symmetry lay up to 0.11 eV per atom below that, though still above fcc Co."]}, "notes": ["PBE0 began from r²SCAN's result, and ran on a coarser k-mesh. Its energy is corrected to the usual mesh by the change that r²SCAN shows between the two, which in a metal leaves it uncertain by 5 to 20 meV per atom.", "The hcp Co that was compared keeps the crystal's symmetry. In our tests in HSE06, a state of its d orbitals with lower symmetry lay up to 0.11 eV per atom below that, though still above fcc Co."], "caution": "Some of these results are doubtful; see the notes after them.", "values": {"volume_Å3_per_atom": 10.72, "density_g_per_cm3": 9.64, "formation_energy_eV_per_atom": -0.286, "band_gap_eV": 0.0, "magnetic_order": "ferrimagnetic", "net_spin_moment_μB_per_formula_unit": 0.07, "largest_atomic_spin_moment_μB": 1.36}, "structure": {"cell": {"a": 5.032, "c": 2.932}, "sites": [["Lu", "1a", 0, 0, 0], ["Co", "3g", 0.5, 0, 0.5], ["B", "2c", "1/3", "2/3", 0]], "relaxed_in": "PBE0", "starting_structure": "a measured one from the Crystallography Open Database", "before_relaxation": {"space_group": "P6/mmm", "cell": {"a": 4.959, "c": 3.035}, "sites": [["Lu", "1a", 0, 0, 0], ["Co", "3g", 0.5, 0, 0.5], ["B", "2c", "1/3", "2/3", 0]]}}, "measured": ["Measured at an unlisted temperature: a = 4.959 Å and c = 3.035 Å (Dopovidi Akademii Nauk Ukrains'koi RSR, Seriya A: Fiziko-Tekhnichni ta Matematichni Nauki, page 939, 1969; COD 1510620). The relaxed volume is 0.5% smaller."], "notes_on_the_results": {"notes": ["Relaxed LuCo₃B₂: space group P6/mmm, 6 atoms in the primitive cell, 10.72 Å³ per atom, 9.64 g/cm³", "Neighbours: Lu has 6 B at 2.91 Å, 12 Co at 2.91 Å and 2 Lu at 2.93 Å. Co has 4 B at 2.06 Å, 4 Co at 2.52 Å and 4 Lu at 2.91 Å. B has 6 Co at 2.06 Å and 3 Lu at 2.91 Å [BCo₆Lu₃ tricapped trigonal prism].", "Formation energy: −0.286 eV per atom, from hcp Lu (space group P6_3/mmc, ferromagnetic in the lowest state that our search found in PBE0, unlike the real metal), ferromagnetic fcc Co (space group Fm-3m; PBE0 puts this form 130 meV per atom lower than hcp Co) and α-rhombohedral B (space group R-3m).", "Magnetism: ferrimagnetic, with a net moment of 0.07 μB per formula unit (μ₀M = 0.013 T). Spins are opposed in 2/3 of the Co–Co pairs at 2.52 Å and in none at 2.93 Å. The moments within atomic spheres, whose radii are about 0.4 of each atom's shortest bond and so grow with it, are Lu −0.08; Co 0.87 and −1.36 μB. r²SCAN searched the magnetic orders from seven collinear starts, and its best with opposed spins was then relaxed in PBE0, as were parallel spins. In PBE0 it lies 63 meV per Co below them, give or take 40 on these k-meshes. In r²SCAN itself, the best order with opposed spins lies 8.9 meV per Co below parallel spins.", "The d or f electrons can settle in several states. Started with a U on them, they end 26 meV per atom lower than from the usual start, before PBE0 moves any atom, and that state is given. The U itself isn't in the result. In a magnetic alloy or element, PBE0 has several states of the d orbitals, and one of lower symmetry may lie below this one. In our tests in HSE06 one did in four of eight such metals, by 0.04 to 0.21 eV per atom. Opposed spins can themselves lower the symmetry and reach such a state, so the difference between the two orders may be off by as much.", "This state strains the crystal by up to 0.3% and shifts atoms by up to 0.02 Å, which is averaged out in the structure above.", "r²SCAN had relaxed the crystal to 10.45 Å³ per atom.", "Band gap (PBE0): none, so it is a metal."], "on_the_method": {"caveats": ["The U itself isn't in the result. In a magnetic alloy or element, PBE0 has several states of the d orbitals, and one of lower symmetry may lie below this one. In our tests in HSE06 one did in four of eight such metals, by 0.04 to 0.21 eV per atom. Opposed spins can themselves lower the symmetry and reach such a state, so the difference between the two orders may be off by as much.", "Its ground state is ferrimagnetic by opposed spins, unequal in size or number, on sites that are all alike in the starting structure."]}}, "run_times": {"this_calculation": ["r²SCAN single point, 16 runs: from 3 s (6 atoms, 588 k-points, light settings) to 50 s (12 atoms, 288 k-points, spin-polarised, light settings) on 4 vCPUs, summing to 3.7 min.", "r²SCAN single point, 2 runs (spin-polarised): 8 s (6 atoms, 1,700 k-points) and 18 s (12 atoms, 850 k-points) on 16 vCPUs (AMD EPYC).", "r²SCAN relaxation (6 atoms, 768 k-points, spin-polarised, 7 steps): 15 s on 4 vCPUs (AMD EPYC).", "r²SCAN relaxation, 3 runs (spin-polarised): from 15 s to 35 s (both of those: 6 atoms, 1,700 k-points, 5 steps) on 16 vCPUs, summing to 75 s.", "PBE0 single point, 7 runs (6 atoms, 225 k-points, spin-polarised): 50 s to 5.1 min each on 16 vCPUs, summing to 20 min.", "PBE0 relaxation, with its SCF unconverged (6 atoms, 225 k-points, spin-polarised): 26 s on 16 vCPUs (AMD EPYC).", "PBE0 relaxation, 2 runs (6 atoms, 225 k-points, spin-polarised): 7.9 min (4 steps) and 16 min (6 steps) on 16 vCPUs (Intel Xeon).", "Together these used 12 vCPU-hours."]}}